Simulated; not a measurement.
{"formula": "C26H32N4NiO4P2S4", "space_group": "P-1", "property": "band gap", "method": {"name": "HSE06, without phonons or spin–orbit coupling", "program": "dft", "known_error": "In our tests on 44 magnetic insulators of 3d metals, HSE06 missed the measured gap, mostly an edge of absorption, by 0.7 eV on average, and was usually too wide."}, "notes": ["The least direct gap is taken within one spin.", "Excitations within a partly filled d shell can absorb light far below this gap.", "Coordinates of k are in the reciprocal axes of the conventional cell.", "The remaining notes are on the crystal's structure and ground state.", "r²SCAN+rVV10 can choose the wrong magnetic order, or give one to a crystal that really has none."], "caution": "The crystal's structure or ground state is in some doubt; see the notes after the results.", "values": {"band_gap_eV": 3.7, "gap_type": "between opposite spins", "valence_top_at": "zone-boundary point k = (0.5, 0, 0)", "conduction_bottom_at": "Γ", "least_direct_gap_eV": 3.92, "least_direct_gap_at": "zone-boundary point k = (0, 0, 0.5)"}, "structure": {"cell": {"a": 8.142, "b": 10.134, "c": 10.84, "alpha": 63.61, "beta": 84.86, "gamma": 72.06}, "sites": [["N", "2i", 0.0577, 0.1216, 0.0927], ["N", "2i", 0.178, 0.3951, 0.2447], ["H", "2i", 0.0413, 0.8997, 0.3941], ["H", "2i", 0.1253, 0.551, 0.8721], ["H", "2i", 0.0977, 0.1078, 0.4668], ["H", "2i", 0.0961, 0.5003, 0.2273], ["H", "2i", 0.1443, 0.4668, 0.5003], ["H", "2i", 0.1841, 0.718, 0.9613], ["H", "2i", 0.1642, 0.9584, 0.6392], ["H", "2i", 0.2696, 0.6718, 0.4505], ["H", "2i", 0.2986, 0.3698, 0.2825], ["H", "2i", 0.3069, -0.0229, 0.1566], ["H", "2i", 0.3028, 0.8693, 0.4853], ["H", "2i", 0.3908, 0.1312, 0.2479], ["H", "2i", 0.3946, 0.2157, 0.9068], ["H", "2i", 0.4771, 0.5743, 0.1435], ["H", "2i", 0.487, 0.1207, 0.4933], ["H", "2i", 0.4856, 0.7757, 0.4182], ["Ni", "1a", 0, 0, 0], ["C", "2i", 0.0257, 0.655, 0.8632], ["C", "2i", 0.0585, 0.748, 0.9133], ["C", "2i", 0.0927, 0.0793, 0.5763], ["C", "2i", 0.1392, 0.3057, 0.197], ["C", "2i", 0.2138, 0.0819, 0.1529], ["C", "2i", 0.2237, 0.4578, 0.5805], ["C", "2i", 0.2572, 0.328, 0.7083], ["C", "2i", 0.2599, 0.1677, 0.2055], ["C", "2i", 0.2956, 0.5751, 0.5518], ["C", "2i", 0.3657, 0.317, 0.8078], ["C", "2i", 0.402, 0.5636, 0.6523], ["C", "2i", 0.438, 0.4338, 0.7802], ["C", "2i", 0.4407, 0.8074, 0.5021], ["P", "2i", 0.1578, 0.1802, 0.7446], ["O", "2i", 0.1701, 0.1784, 0.596], ["O", "2i", 0.4761, 0.6741, 0.6325], ["S", "2i", 0.0918, 0.7583, 0.2136], ["S", "2i", 0.2879, 0.9787, 0.8939]], "relaxed_in": "r²SCAN+rVV10", "starting_structure": "a measured one from the Crystallography Open Database"}, "ground_state": {"method": "r²SCAN+rVV10", "program": "dft", "energy_above_hull_meV_per_atom": 200, "band_gap_eV": 2.2, "magnetic_order": "ferromagnetic", "kind_of_order_is_decided_in_this_method": false}, "notes_on_the_results": {"notes": ["The valence top is in the majority spin, and the conduction bottom in the other.", "The remaining notes are on the crystal's structure and ground state.", "Its volume ends 6% smaller than in the measured structure from which it began. The calculation leaves out thermal and zero-point expansion.", "The magnetic order is undecided, since the lowest states are too close to rank with confidence. The spins lie 8.1 Å or more apart and hardly couple, so they would be paramagnetic at all but the lowest temperatures."]}, "run_times": {"this_property": ["HSE06 single point with band energies (73 atoms, 12 k-points, bands at 7 k-points, spin-polarised): 1.7 min on 32 vCPUs (Intel Xeon)."]}}